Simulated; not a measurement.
{"material": "amorphous SiO₂/largely crystalline HfO₂ with an oxide layer of Pm, at 3.6×10¹⁴ cations/cm²", "family": "thinner and thicker dipole layers between amorphous silica and largely crystalline hafnia", "design": {"dopant": "Pm", "codopant": null, "share": 50, "cations": 4}, "added_cations_1e14_per_cm2": {"Pm": 3.63}, "method": "Learned potentials made this structure. NEP89 quenched the two films, and PET-MAD relaxed them, and then, with every mass set to 25 u, melted the middle of the stack at 5000 K, held it at 3200 K for 4.5 ps, cooled it to 1400 K in 9 ps and then to 100 K, and relaxed it. r²SCAN in our DFT code at 500 eV (PAW, Γ point, dipole correction) then relaxed it for up to 12 steps, towards 0.12 eV/Å. Atoms tagged 0 stayed where the potentials put them, and those tagged 2 moved as one body. The undoped stacks' and crystalline oxides' values were calculated beforehand in our DFT code, with the same PAW files. A threshold shift is the vacuum step of a blank, which is the same stack with a layer of HfO₂, less this stack's. The learned potential is poor for open 4f shells, so it melted La in place of Pm, and only the DFT relaxation tells the two apart. There Pm is trivalent, with its 4f electrons held in the core, so their levels are left out of the gap. The blank's layer has as many cations as this one. What HSE06 adds to the blank is taken from a blank with eight. No cell was tested for whether bonds still join the silica to the hafnia.", "check_against_measurements": "At this dose the method failed its check. With La, Al and Y, mean shifts from the blank were 0.165 V off, where predicting no shift gives 0.166, though the three came out in the measured order. From the stack with no layer, which wasn't the check's zero, they were 0.05 V off. The measured values were interpolated or scaled from other doses, and the other elements and quantities are unchecked at this one. No measured shift was compared for Pm.", "limits": "There is no silicon channel, gate metal or fixed charge, and the layer was put at the interface by hand. The potentials have no explicit long-range electrostatics. PET-MAD's energies favour large dipoles more than r²SCAN's do, so it probably exaggerates differences between layers. The slab's free faces can set its gap. The melt's height is fixed by an assumed volume for each oxide, which the added thickness mostly repeats.", "note": "This is one small glass. Its step scatters from glass to glass by 0.6 to 1.2 V, depending on the layer, so only the mean of many is a prediction. A state's shares are as our DFT code divides it among the atoms, and another division would give other shares.", "caution": "Some of these results are doubtful; see the notes after them.", "zero_of_the_shifts": "The blank only adds HfO₂ to HfO₂, which should shift nothing, yet its vacuum step lies 0.21 ± 0.05 V from that of the stack with no layer, for an unknown cause. So the zero of these shifts is unsure by about that much, and those from the blank were mostly more negative than the measured ones.", "threshold_shift_of_all_cells_V": {"mean": -0.421, "standard_error": 0.082, "cells": 128, "mean_from_the_stack_with_no_layer": -0.207}, "r2SCAN": {"vacuum_step_hafnia_less_silica_eV": -1.407, "slab_gap_eV": 4.178, "highest_filled_state_shares": {"Si": 0.01, "O": 0.95, "Hf": 0.03, "Pm": 0.01}, "lowest_empty_state_shares": {"Si": 0.0, "O": 0.4, "Hf": 0.6, "Pm": 0.0}, "threshold_shift_V": 0.245, "largest_force_left_eV_per_angstrom": 0.112, "dopants": {"Pm": {"effective_coordination_number": 4.92, "oxygen_bond_angstrom": 2.361, "share_of_its_oxygens_on_Si": 0.56, "share_of_its_oxygens_on_Hf": 0.44}}, "Si_O_Si_bridges": 44, "oxygens_on_one_Si": 8, "O_O_bonds": 0}, "structure_from_the_learned_potentials": {"cell_angstrom": [10.5, 10.5, 28.0], "elements": "Si Si O O Si O O Si O Si Si Si O O O O Si Si O O O O Si O O O O O Si O Si O O O O O Si O Si O Si O O O O O O O O O Si O Si Si Si Si O Si O O O O O Si Si O O O O O O Si O Hf O Hf O O O O O O O O O Hf O Hf Hf O O O O O O Hf Hf O Hf Hf O O O O O O Hf Hf O Hf Hf Hf O O Hf O Hf O O Hf O Hf O O Hf Hf O Hf O O O O O O Hf O O O O Hf O Hf O O O Pm O O O Pm Pm Pm O O", "tags": "0110000100011010001011010101101001010110101110000001011100011110110101012221211111212112122112121111211222211121222122222222121122211122112211111111111111", "positions_angstrom": [[4.136, 7.156, 6.393], [7.847, 9.144, 12.565], [7.414, 1.872, 10.635], [8.192, 3.64, 8.711], [0.783, 10.255, 6.045], [3.46, 0.611, 9.077], [5.888, 6.121, 8.612], [3.673, 5.304, 12.581], [10.328, 5.417, 7.99], [1.398, 2.364, 6.538], [1.23, 7.497, 5.964], [5.127, 7.765, 12.107], [10.442, 2.485, 10.563], [1.045, 3.868, 6.114], [3.817, 2.52, 10.624], [9.166, 0.664, 8.91], [3.33, 0.616, 7.47], [4.938, 7.411, 9.008], [5.055, 6.228, 12.779], [4.761, 0.127, 6.93], [9.006, 9.328, 11.468], [9.446, 2.915, 13.148], [5.347, 4.935, 7.59], [5.271, 0.468, 11.103], [4.253, 4.158, 8.499], [4.264, 8.735, 12.978], [7.31, 9.97, 7.146], [1.295, 6.269, 9.905], [10.293, 8.949, 10.602], [4.71, 5.647, 6.274], [7.512, 3.413, 10.158], [0.608, 2.029, 7.92], [0.932, 1.259, 5.41], [2.725, 0.382, 11.771], [3.703, 7.352, 7.952], [3.675, 4.963, 10.986], [5.804, 9.42, 7.214], [6.031, 4.022, 10.373], [9.892, 3.564, 11.753], [8.168, 1.87, 6.764], [0.052, 1.311, 9.403], [9.794, 10.191, 6.641], [8.48, 6.191, 14.316], [7.325, 0.178, 12.706], [2.372, 6.328, 12.569], [0.265, 6.257, 5.521], [1.03, 7.616, 7.594], [5.348, 8.243, 6.146], [2.071, 10.156, 7.063], [5.714, 8.797, 8.718], [7.937, 3.423, 7.138], [0.565, 10.323, 10.092], [8.584, 0.428, 7.388], [3.735, 0.896, 10.672], [4.422, 3.878, 10.089], [1.127, 6.314, 11.518], [6.418, 3.913, 6.961], [10.377, 4.962, 6.428], [2.784, 7.264, 5.536], [4.591, 7.518, 10.575], [0.646, 7.945, 11.661], [8.455, 4.228, 11.198], [9.115, 7.872, 16.434], [0.256, 6.779, 8.759], [6.465, 1.271, 11.831], [6.737, 8.085, 12.078], [2.973, 2.084, 6.84], [9.795, 7.895, 9.441], [0.846, 8.879, 5.194], [0.297, 4.943, 11.869], [8.918, 4.305, 6.183], [8.2, 7.559, 15.107], [3.592, 0.37, 22.742], [10.212, 7.368, 21.279], [6.078, 2.119, 20.978], [8.848, 5.484, 18.636], [6.076, 5.618, 20.986], [4.682, 7.388, 19.155], [4.703, 5.723, 17.095], [7.691, 3.619, 18.397], [2.286, 3.893, 18.987], [1.452, 7.8, 15.15], [0.827, 9.116, 20.986], [2.035, 5.546, 17.005], [0.825, 5.619, 20.992], [0.748, 7.285, 16.795], [6.139, 0.585, 15.4], [2.299, 2.119, 22.37], [6.025, 4.148, 17.401], [8.841, 3.867, 22.747], [8.802, 2.124, 20.783], [7.102, 8.994, 18.025], [9.855, 0.331, 19.208], [3.555, 2.125, 20.786], [6.621, 7.564, 15.515], [10.212, 3.868, 21.275], [3.49, 2.181, 18.603], [10.051, 5.411, 17.062], [0.983, 3.911, 17.477], [9.005, 2.073, 18.614], [6.077, 9.117, 20.983], [0.428, 9.355, 17.336], [10.119, 3.846, 19.148], [3.553, 9.116, 20.79], [3.59, 3.868, 22.745], [8.799, 5.617, 20.79], [2.298, 5.617, 22.375], [3.328, 9.208, 18.719], [7.926, 0.886, 17.428], [9.129, 9.122, 18.347], [2.298, 9.117, 22.374], [1.206, 0.63, 16.462], [8.841, 0.371, 22.737], [8.839, 7.368, 22.749], [7.547, 9.116, 22.371], [9.769, 7.338, 19.063], [10.215, 0.368, 21.27], [6.4, 3.867, 22.796], [3.55, 5.617, 20.789], [7.549, 2.119, 22.367], [3.59, 7.367, 22.743], [4.965, 0.369, 21.272], [6.402, 0.37, 22.796], [1.15, 3.866, 22.802], [3.328, 5.734, 18.606], [7.547, 5.617, 22.374], [7.096, 6.0, 17.924], [5.832, 7.493, 17.322], [1.152, 0.369, 22.797], [1.149, 7.37, 22.806], [6.399, 7.369, 22.799], [10.276, 2.227, 17.029], [10.464, 0.398, 14.938], [2.346, 0.437, 18.378], [4.961, 3.868, 21.271], [8.801, 9.114, 20.788], [4.783, 3.958, 19.101], [4.807, 0.403, 19.137], [0.827, 2.12, 20.983], [4.962, 7.366, 21.273], [5.047, 2.191, 17.246], [6.007, 0.239, 17.307], [6.451, 3.756, 15.494], [2.739, 0.364, 15.226], [2.2, 7.566, 18.416], [6.992, 4.732, 13.502], [3.81, 4.113, 13.608], [4.58, 9.151, 17.135], [6.139, 2.389, 12.944], [2.147, 9.322, 13.507], [8.492, 1.296, 14.778], [4.385, 2.085, 14.757], [8.425, 8.831, 14.043], [2.353, 2.515, 16.801]]}, "structure_after_r2SCAN": {"cell_angstrom": [10.5, 10.5, 28.0], "elements": "Si Si O O Si O O Si O Si Si Si O O O O Si Si O O O O Si O O O O O Si O Si O O O O O Si O Si O Si O O O O O O O O O Si O Si Si Si Si O Si O O O O O Si Si O O O O O O Si O Hf O Hf O O O O O O O O O Hf O Hf Hf O O O O O O Hf Hf O Hf Hf O O O O O O Hf Hf O Hf Hf Hf O O Hf O Hf O O Hf O Hf O O Hf Hf O Hf O O O O O O Hf O O O O Hf O Hf O O O Pm O O O Pm Pm Pm O O", "tags": "0110000100011010001011010101101001010110101110000001011100011110110101012221211111212112122112121111211222211121222122222222121122211122112211111111111111", "positions_angstrom": [[4.136, 7.156, 6.393], [7.86, 9.248, 12.403], [7.354, 1.913, 10.514], [8.192, 3.64, 8.711], [0.783, 10.255, 6.045], [3.46, 0.611, 9.077], [5.888, 6.121, 8.612], [3.68, 5.36, 12.556], [10.328, 5.417, 7.99], [1.398, 2.364, 6.538], [1.23, 7.497, 5.964], [5.124, 7.809, 12.08], [10.446, 2.504, 10.535], [1.045, 3.868, 6.114], [3.913, 2.547, 10.598], [9.166, 0.664, 8.91], [3.33, 0.616, 7.47], [4.938, 7.411, 9.008], [5.098, 6.253, 12.732], [4.761, 0.127, 6.93], [8.957, 9.409, 11.255], [9.439, 2.959, 13.084], [5.347, 4.935, 7.59], [5.266, 0.446, 11.086], [4.253, 4.158, 8.499], [4.226, 8.764, 12.924], [7.31, 9.97, 7.146], [1.302, 6.303, 9.904], [10.296, 8.975, 10.521], [4.71, 5.647, 6.274], [7.496, 3.467, 10.136], [0.608, 2.029, 7.92], [0.932, 1.259, 5.41], [2.69, 0.51, 11.708], [3.703, 7.352, 7.952], [3.662, 4.996, 10.968], [5.804, 9.42, 7.214], [6.055, 4.148, 10.387], [9.919, 3.605, 11.7], [8.168, 1.87, 6.764], [0.058, 1.316, 9.382], [9.794, 10.191, 6.641], [8.639, 6.257, 13.944], [7.394, 0.298, 12.592], [2.386, 6.376, 12.533], [0.265, 6.257, 5.521], [1.03, 7.616, 7.594], [5.348, 8.243, 6.146], [2.071, 10.156, 7.063], [5.714, 8.797, 8.718], [7.937, 3.423, 7.138], [0.606, 10.335, 10.032], [8.584, 0.428, 7.388], [3.755, 0.937, 10.641], [4.45, 3.934, 10.09], [1.127, 6.369, 11.515], [6.418, 3.913, 6.961], [10.377, 4.962, 6.428], [2.784, 7.264, 5.536], [4.57, 7.529, 10.562], [0.63, 8.007, 11.626], [8.463, 4.26, 11.175], [9.247, 7.921, 16.121], [0.256, 6.779, 8.759], [6.448, 1.329, 11.74], [6.716, 8.191, 12.001], [2.973, 2.084, 6.84], [9.778, 7.889, 9.403], [0.846, 8.879, 5.194], [0.315, 4.975, 11.846], [8.918, 4.305, 6.183], [8.363, 7.597, 14.776], [3.784, 0.52, 22.324], [10.404, 7.518, 20.861], [6.27, 2.269, 20.561], [9.027, 5.62, 18.227], [6.268, 5.768, 20.568], [4.863, 7.532, 18.751], [4.874, 5.853, 16.701], [7.868, 3.766, 18.05], [2.458, 4.028, 18.569], [1.498, 7.882, 14.796], [1.019, 9.267, 20.569], [2.212, 5.694, 16.614], [1.017, 5.769, 20.574], [0.881, 7.392, 16.46], [6.257, 0.689, 15.056], [2.491, 2.269, 21.953], [6.212, 4.3, 17.046], [9.033, 4.017, 22.33], [8.994, 2.274, 20.365], [7.277, 9.136, 17.622], [10.026, 0.49, 18.793], [3.746, 2.276, 20.369], [6.769, 7.588, 15.126], [10.404, 4.018, 20.858], [3.65, 2.32, 18.204], [10.213, 5.517, 16.653], [1.174, 4.051, 17.039], [9.188, 2.228, 18.2], [6.269, 9.268, 20.566], [0.576, 9.474, 16.972], [10.319, 3.982, 18.726], [3.745, 9.266, 20.372], [3.782, 4.018, 22.327], [8.991, 5.767, 20.373], [2.49, 5.767, 21.958], [3.502, 9.344, 18.314], [8.112, 1.035, 16.996], [9.295, 9.254, 17.98], [2.49, 9.267, 21.956], [1.321, 0.758, 16.107], [9.033, 0.521, 22.32], [9.031, 7.518, 22.331], [7.739, 9.267, 21.954], [9.972, 7.466, 18.666], [10.407, 0.519, 20.852], [6.592, 4.017, 22.379], [3.742, 5.767, 20.371], [7.741, 2.269, 21.95], [3.781, 7.517, 22.326], [5.157, 0.519, 20.855], [6.594, 0.52, 22.379], [1.342, 4.017, 22.385], [3.505, 5.877, 18.201], [7.739, 5.767, 21.956], [7.264, 6.136, 17.552], [6.002, 7.627, 16.928], [1.344, 0.519, 22.379], [1.341, 7.52, 22.389], [6.591, 7.519, 22.382], [10.434, 2.372, 16.599], [10.617, 0.442, 14.586], [2.508, 0.576, 18.005], [5.153, 4.018, 20.854], [8.993, 9.264, 20.371], [4.956, 4.094, 18.707], [4.98, 0.551, 18.735], [1.019, 2.27, 20.566], [5.154, 7.516, 20.855], [5.2, 2.333, 16.855], [6.179, 0.368, 16.943], [6.698, 3.838, 15.187], [2.877, 0.457, 14.92], [2.384, 7.707, 18.036], [7.061, 4.839, 13.266], [3.78, 4.164, 13.578], [4.761, 9.289, 16.746], [6.102, 2.502, 12.775], [2.156, 9.469, 13.319], [8.598, 1.355, 14.537], [4.468, 2.171, 14.541], [8.564, 8.942, 13.819], [2.538, 2.64, 16.39]]}, "notes_on_the_results": {"known_limit": "Where our DFT code holds a lanthanide's 4f shell in the core, it uses pslibrary's PAW files with an added f projector. That projector was set by agreement with VASP, so a repeat in VASP isn't wholly independent. "}, "run_times": ["melt and quench of 2 cells with the learned potential PET-MAD, 64 runs (154 atoms): 2,827 to 5,290 s each on 4 vCPUs (AMD EPYC).", "r²SCAN relaxation in our DFT code, 128 runs (154 atoms): 116 to 854 s each on 16 vCPUs (AMD EPYC, Intel Xeon).", "HSE06 single point in our DFT code, 4 runs (154 atoms): 492 to 603 s each on 16 vCPUs (AMD EPYC)."]}